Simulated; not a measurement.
{"formula": "Ba2NiP", "space_group": "Imm2", "property": "one free layer's structure and bands, and the energy to peel it off the crystal", "method": {"name": "r²SCAN+rVV10", "program": "dft", "known_error": "Layers with moments or a Hubbard U are all but untested against measurement, and in our tests of r²SCAN+rVV10 on others its exfoliation energies lay within the wide scatter of measurements for three crystals and 35% under the one measurement for a fourth, and of gapless layers only graphene has been compared, whose work function it put 0.3 eV too low."}, "notes": ["The layer is polar, so its work functions are for its lower face and then its upper one, by the heights in its structure.", "The layer's values leave out spin–orbit coupling.", "The free layer keeps the order of spins that it has within the crystal, and no other was tried.", "r²SCAN can give a metal moments that the real one lacks, so the layer's may be false, and so may the bands that it has with them.", "The layer was relaxed with about 14 Å of vacuum between its images, keeping its symmetry, and wasn't tested for distortions or unstable vibrations. Its cell is converged to about 0.3% by its stress, with any steps made between relaxations in fixed cells.", "The space group and the ground state are the bulk crystal's, as are the sizes of the errors in the later notes, though their warnings about the method hold for the layer too.", "The remaining notes are on the crystal's structure and ground state.", "r²SCAN+rVV10 can give a metal moments that are too large, or that the real one lacks, and can choose the wrong order."], "caution": "Some of these results are doubtful; see the notes after them.", "structure": {"free_layer": {"layer_group_in_its_standard_setting": "pmm2", "cell": {"a": 4.132, "b": 4.303, "gamma": 90.0}, "columns": ["element", "x", "y", "height_Å"], "atoms": [["Ba", 0.5, 0.0, -1.832], ["Ba", 0.0, 0.0, 1.832], ["Ni", 0.5, 0.5, 0.327], ["P", 0.0, 0.5, -0.448]], "relaxed_in": "r²SCAN+rVV10"}, "bulk_crystal": {"cell": {"a": 4.108, "b": 4.347, "c": 16.079}, "sites": [["Ba", "2a", 0, 0, 0], ["Ba", "2b", 0, 0.5, 0.2665], ["Ni", "2a", 0, 0, 0.4017], ["P", "2b", 0, 0.5, 0.8597]], "relaxed_in": "r²SCAN+rVV10", "starting_structure": "a calculated one from the Alexandria database"}}, "values": {"exfoliation_energy_meV_per_Å2": 32.8, "exfoliation_energy_meV_per_atom": 146, "exfoliation_energy_from_a_better_stacking_meV_per_Å2": 35.5, "layer_band_gap_eV": 0.0, "layer_states_at_fermi_level_per_eV_per_atom": 0.56, "layer_work_function_eV": [2.64, 2.5], "layer_step_in_vacuum_level_eV": 0.14, "layer_magnetic_order": "ferromagnetic", "layer_net_moment_μB_per_formula_unit": 0.98, "layer_thickness_between_outermost_nuclei_Å": 3.66, "layer_strain_when_freed_percent": {"least": -1.0, "greatest": 0.6}, "layer_spacing_in_the_crystal_Å": 8.04, "shortest_contact_between_layers_Å": 4.8}, "ground_state": {"method": "r²SCAN+rVV10", "program": "dft", "energy_above_hull_meV_per_atom": 129, "magnetic_order": "ferromagnetic", "kind_of_order_is_decided_in_this_method": false}, "notes_on_the_results": {"notes": ["Those differ slightly, which adds to the error of any difference between the runs, and can by itself fail a check.", "By an estimate from runs of rigid layers, the crystal would gain 2.7 meV/Å² by sliding its layers to another stacking.", "The shortest contact between the crystal's layers is Ba–Ba, which may be partly a chemical bond, unlike those in the van der Waals crystals of our tests.", "The remaining notes are on the crystal's structure and ground state.", "The magnetic order is undecided, since a rougher run with opposed spins, which are slight within the atomic spheres, ended near or below parallel spins and wasn't followed up."]}, "run_times": {"this_property": ["r²SCAN+rVV10 single point, 14 runs (4 atoms, 1,638 k-points, spin-polarised): 73 s to 2.0 min each on 16 vCPUs (Intel Xeon), summing to 23 min.", "r²SCAN+rVV10 single point, 2 runs (4 atoms, 182 k-points, spin-polarised, cell with vacuum): 4.5 to 7.5 min each on 4 vCPUs (Intel Xeon).", "r²SCAN+rVV10 relaxation in a fixed cell, 5 runs (4 atoms, 182 k-points, spin-polarised, cell with vacuum): from 96 s (4 steps) to 6.7 min (5 steps) on 16 vCPUs (Intel Xeon), summing to 19 min.", "r²SCAN+rVV10 single point with band energies, 3 runs (4 atoms, 182 k-points, spin-polarised, cell with vacuum): from 70 s (bands at 36 k-points) to 1.8 min (bands at 170 k-points) on 16 vCPUs (Intel Xeon), summing to 4.5 min.", "Together these used 13 vCPU-hours."]}}